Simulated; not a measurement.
{"formula": "C24H22FeN4O2", "space_group": "P-1", "property": "Bader charges", "method": {"name": "r²SCAN+rVV10, with Bader's analysis of the density", "program": "our DFT code", "known_error": "In our tests on over 100 crystals, our DFT code's and VASP's mean charges of an element differed by 0.01 e in the median, and by about 0.3 e at most, in perchlorates, where our DFT code's match a calculation with all the electrons."}, "notes": ["Sites are numbered by element in the order of the structure's list, and are given only where an element's atoms differ by 0.05 e or more.", "A Bader charge is not an oxidation state: in a salt it's usually smaller, and in an alloy it also counts how the atoms share the space.", "Our own script averages the atoms' charges, and gives any maximum of the density on a bond between two like atoms of a non-metal or metalloid to those atoms.", "The remaining notes are on the crystal's structure and ground state.", "In a crystal of molecules, the gap in r²SCAN+rVV10 was typically 35 to 45% narrower than by G₀W₀ in our tests."], "values": {"mean_charges_e": {"N": -1.31, "H": 0.12, "Fe": 0.84, "C": 0.18, "O": -1.24}, "charges_of_unlike_sites_e": {"H1": 0.49, "H2": 0.09, "H3": 0.04, "H4": 0.06, "H5": 0.06, "H6": 0.09, "H7": 0.06, "H8": 0.1, "H9": 0.08, "H10": 0.1, "H11": 0.1, "C1": -0.14, "C2": -0.15, "C3": -0.14, "C4": 1.54, "C5": 0.39, "C6": -0.16, "C7": -0.15, "C8": 0.52, "C9": -0.05, "C10": -0.01, "C11": 0.54, "C12": -0.03}, "mean_basin_volumes_Å3": {"N": 14.1, "H": 6.1, "Fe": 10.1, "C": 9.7, "O": 18.0}}, "structure": {"cell": {"a": 6.317, "b": 7.755, "c": 9.729, "alpha": 84.7, "beta": 88.94, "gamma": 85.15}, "sites": [["N", "2i", 0.0527, 0.8865, 0.3684], ["N", "2i", 0.2757, 0.3377, 0.6846], ["H", "2i", 0.0621, 0.1785, 0.6731], ["H", "2i", 0.0661, 0.6618, 0.1273], ["H", "2i", 0.0853, 0.6948, 0.5296], ["H", "2i", 0.1769, 0.4731, 0.3478], ["H", "2i", 0.181, 0.5396, 0.803], ["H", "2i", 0.2337, 0.269, 0.0686], ["H", "2i", 0.2528, 0.8654, 0.5385], ["H", "2i", 0.3216, 0.0052, 0.7967], ["H", "2i", 0.4069, 0.8312, 0.0442], ["H", "2i", 0.4004, 0.1494, 0.5617], ["H", "2i", 0.475, 0.3254, 0.2222], ["Fe", "1a", 0, 0, 0], ["C", "2i", 0.005, 0.8908, 0.819], ["C", "2i", 0.0763, 0.2243, 0.0726], ["C", "2i", 0.0823, 0.739, 0.0302], ["C", "2i", 0.1253, 0.0286, 0.2984], ["C", "2i", 0.1868, 0.7813, 0.4693], ["C", "2i", 0.2159, 0.924, 0.8562], ["C", "2i", 0.2626, 0.8298, 0.9863], ["C", "2i", 0.3122, 0.4802, 0.7453], ["C", "2i", 0.3297, 0.5281, 0.3378], ["C", "2i", 0.3628, 0.6788, 0.3985], ["C", "2i", 0.435, 0.2619, 0.6136], ["C", "2i", 0.4948, 0.4464, 0.2654], ["O", "2i", 0.2908, 0.0897, 0.3289]], "relaxed_in": "r²SCAN+rVV10", "starting_structure": "a measured one from the Crystallography Open Database"}, "ground_state": {"method": "r²SCAN+rVV10", "program": "our DFT code", "energy_above_hull_meV_per_atom": 198, "magnetic_order": "none"}, "notes_on_the_results": {"notes": ["The remaining notes are on the crystal's structure and ground state.", "Its volume ends 5% smaller than in the measured structure from which it began. The calculation leaves out thermal and zero-point expansion."]}, "run_times": {"this_property": ["Our DFT code, r²SCAN+rVV10 single point with Bader charges (53 atoms, 80 k-points): 27 s on 16 vCPUs (AMD EPYC)."]}}